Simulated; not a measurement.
{"material": "amorphous Fe₇₉P₂₁", "nominal_atomic_percent": {"Fe": 79.0, "P": 21.0}, "how_its_cells_were_made": "The learned potential PET-OMat-S 1.0 cooled 4 melts of about 100 atoms (starting temperature 1500 to 1600 K) at 17 to 18 K/ps, with its pressure corrected to DFT's, to 45% of their starting temperature, and then to 300 K in a few ps. VASP, in r²SCAN at one k-point, with collinear spin from a ferromagnetic start, then relaxed each glass's atoms and volume at 0 K. So fast a quench leaves more disorder than a real glass has, and the composition may really crystallise or unmix.", "cell": "Number 1 of 4. One cell's values scatter about the glass's.", "atoms_in_the_cell": {"Fe": 82, "P": 22}, "structure": {"method": "A learned potential's quench, relaxed in r²SCAN by VASP.", "cubic_cell_side_angstrom": 10.693, "positions_angstrom": {"Fe": [[9.84, 0.85, 0.41], [9.5, 8.71, 3.7], [3.39, 4.28, 5.04], [5.96, 9.57, 5.92], [7.58, 10.41, 4.28], [3.22, 2.42, 3.31], [5.78, 6.72, 8.75], [2.89, 10.24, 6.08], [4.06, 3.21, 7.4], [7.42, 4.67, 4.4], [1.77, 9.18, 8.67], [4.16, 8.7, 7.64], [2.97, 6.98, 9.28], [1.2, 0.78, 4.06], [0.36, 1.57, 6.32], [3.55, 3.54, 1.01], [1.74, 4.46, 2.96], [7.99, 0.64, 9.39], [3.61, 5.89, 7.0], [7.6, 2.8, 10.45], [5.4, 3.7, 3.08], [8.9, 2.54, 7.99], [6.31, 6.14, 2.42], [2.73, 6.59, 4.15], [2.16, 6.23, 1.22], [7.6, 6.52, 6.89], [8.56, 0.34, 6.94], [0.42, 6.55, 3.47], [3.07, 1.88, 5.66], [4.42, 6.03, 0.35], [10.3, 9.08, 10.23], [4.37, 7.66, 2.37], [2.37, 8.63, 0.36], [2.1, 7.79, 6.56], [4.63, 8.58, 10.0], [0.81, 10.16, 1.97], [5.41, 1.71, 10.62], [10.11, 3.74, 5.99], [9.27, 6.05, 5.33], [7.28, 2.19, 3.22], [10.49, 0.53, 8.74], [4.9, 0.73, 4.45], [2.84, 0.94, 1.34], [2.67, 4.52, 9.44], [7.41, 9.21, 10.43], [7.07, 7.6, 4.55], [6.89, 5.63, 10.64], [0.09, 7.79, 1.54], [5.2, 5.86, 4.63], [5.75, 4.87, 6.86], [7.19, 8.66, 2.32], [9.98, 3.28, 10.31], [0.42, 6.67, 9.98], [10.47, 7.5, 7.7], [4.1, 8.31, 5.01], [1.59, 2.17, 10.18], [7.58, 4.64, 8.69], [5.54, 2.98, 5.36], [5.03, 10.02, 1.18], [8.68, 8.7, 6.13], [5.16, 4.26, 9.33], [8.73, 6.45, 3.04], [3.52, 0.05, 9.69], [8.4, 2.21, 5.37], [9.89, 5.11, 8.0], [1.81, 3.76, 7.0], [8.45, 7.22, 9.03], [7.84, 4.44, 1.92], [9.42, 0.79, 2.89], [9.94, 4.07, 3.63], [4.73, 0.7, 7.37], [6.49, 2.49, 7.94], [0.38, 9.84, 6.62], [6.76, 9.0, 8.06], [3.35, 10.13, 3.17], [1.43, 9.11, 4.43], [0.79, 2.35, 2.03], [10.34, 5.21, 1.47], [2.17, 1.02, 7.94], [7.3, 0.53, 1.3], [8.57, 7.19, 0.81], [1.08, 5.53, 5.57]], "P": [[9.07, 9.36, 8.36], [7.95, 4.18, 6.54], [9.76, 0.2, 5.0], [6.12, 7.6, 0.65], [0.06, 7.72, 5.45], [1.35, 4.11, 0.58], [1.32, 10.67, 10.45], [5.76, 10.52, 9.48], [3.65, 2.35, 9.41], [5.51, 7.26, 6.48], [3.91, 5.31, 2.67], [1.28, 3.13, 4.73], [9.16, 2.69, 1.73], [5.86, 3.88, 0.86], [1.44, 5.88, 7.92], [0.42, 2.75, 8.34], [9.1, 5.35, 10.25], [5.07, 1.5, 2.18], [6.57, 1.04, 6.02], [5.55, 9.38, 3.59], [9.12, 9.53, 1.5], [2.13, 8.19, 2.57]]}}, "density": {"method": "The volume that VASP's r²SCAN gave after the learned potential's quench.", "known_error": "Against 31 measured amorphous metals it was 3% high on average, and its root-mean-square error in a change was 9%.", "g_per_cm3": 7.15}}